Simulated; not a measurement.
{"formula": "InBr3", "space_group": "R-3", "property": "point defect", "of": {"defect": "Zn on In's site"}, "method": {"name": "r²SCAN+rVV10 supercell at one k-point, searched from several starting structures in PBEsol, corrected for its size, and set against HSE06's band edges", "program": "VASP 6.6.1, with our DFT code for the band edges and the permittivity, and pydefect 0.10.1 for the correction", "known_error": "Twenty-four acceptors' levels were 0.26 eV from measured ones on average, and mostly too deep; formation energies were 0.5 eV off for Schottky and Frenkel pairs, nearly all in halides, and a like calculation of neutral oxygen vacancies was 0.8 eV off."}, "notes": ["Charges from +1 to −1 were calculated, in a supercell of 48 atoms whose images lie 12.0 Å apart. There, at one mean-value k-point, away from Γ, VASP relaxed eleven defect structures with PBEsol, and then, with r²SCAN+rVV10, the best at each charge that the defect held. A relaxation stops, often at its first step in the second functional, once it is predicted to gain under 4 meV more in the first or 8 meV in the second, and that gain is counted. One that runs out of steps may have up to 50 meV left. The size correction (after Kumagai and Oba) uses a static permittivity of 4.3 to 8.5 by axis.", "The remaining notes are on the crystal's structure and ground state.", "The gap of a halide in r²SCAN+rVV10 is typically 25 to 35% too narrow, by our tests."], "caution": "Some of these results are doubtful; see the notes after them.", "values": {"host_band_gap_eV": 3.81, "stable_charges": [1, 0, -1], "transition_levels": [{"charges": "+1/0", "above_valence_band_eV": 0.68, "below_conduction_band_eV": 3.12}, {"charges": "0/-1", "above_valence_band_eV": 0.92, "below_conduction_band_eV": 2.88}], "formation_energy_with_fermi_level_at_valence_band_top_eV": {"+1": 1.57, "0": 2.26, "-1": 3.18}, "formation_energy_with_fermi_level_in_mid_gap_eV": 1.28, "growth_for_these_energies": {"favours_the_defect": "most", "chemical_potentials_from_elements_at_0_K_eV": {"Zn": -0.87, "In": -0.79}, "in_equilibrium_with": ["Br₂ gas at 1000 K and 1 bar", "solid ZnBr₂ from the Materials Project"]}, "unpaired_electrons": {"+1": 0, "0": 1, "-1": 0}, "capture_of_a_carrier": {"charge_before": 0, "captures": "electron", "zero_phonon_line_eV": 2.88, "relaxation_energy_eV": 1.13, "mean_phonon_energy_meV": 18, "huang_rhys_factor": 64.0, "classical_barrier_to_nonradiative_capture_eV": 0.67, "emission_peak_if_radiative_eV": 1.75, "emission_width_at_300_K_eV": 0.58}}, "structure": {"cell": {"a": 6.721, "c": 18.9}, "sites": [["In", "6c", 0, 0, 0.1662], ["Br", "18f", 0.0011, 0.3467, 0.418]], "relaxed_in": "r²SCAN+rVV10", "starting_structure": "a calculated one from the Open Quantum Materials Database"}, "ground_state": {"method": "r²SCAN+rVV10", "program": "our DFT code", "energy_above_hull_meV_per_atom": 0, "magnetic_order": "none"}, "notes_on_the_results": {"notes": ["Aligned by the mean electrostatic potential, HSE06's valence-band top lies 0.45 eV below r²SCAN+rVV10's, and its conduction-band bottom 0.19 eV above r²SCAN+rVV10's, whose gap is 3.17 eV with the supercell's settings. Unless it is said below, a deep level stays put while those edges move, so its depth changes by that edge's shift.", "At a charge of −1, it has 6 Br at 2.59 to 2.64 Å, where In had 6 Br at 2.69 Å. At a charge of 0, with one unpaired electron and 90% of the atoms' spin on two Br, it has 6 Br at 2.49 to 2.78 Å, where In had 6 Br at 2.69 Å, and lies 0.3 Å off the site. At a charge of +1, it has 4 Br at 2.41 to 2.53 Å, where In had 6 Br at 2.69 Å (of which 2 Br are now 3.33 to 3.35 Å away), and lies 0.6 Å off the site, and one Br atom has moved 1.2 Å off its site, and two Br have formed a bond of 2.31 Å.", "At a charge of 0 the defect can capture an electron from the conduction-band bottom, which frees 2.88 eV. The atoms then move, by 7.2 amu^½ Å in mass-weighted distance, and give 1.13 eV to phonons, so the emission peaks at 1.75 eV. Of that relaxation, 0.19 eV is the correction for the cell's size, mostly for the ions' polarisation beyond it. The motion and its forces are only those within the cell. By the forces that set off that motion, the phonons' mean energy is 18 meV, and so the Huang–Rhys factor is 64. That makes the band 0.33 eV wide at half its height in the cold, and 0.58 eV at 300 K. The two states' parabolas cross 0.67 eV up, which is the classical barrier to capture without light. Any error in HSE06's gap passes into these energies. Stiff modes rule the phonons' mean energy, so the Huang–Rhys factor is a lower bound. The electron is taken from its band's edge, though by this method it first traps itself in this crystal, by 0.37 eV, which would lower the zero-phonon line by as much. In our tests in GaN, this method's emission peaks were 0.15 to 0.9 eV too low.", "Br₂ is taken as no richer than at 1000 K and 1 bar, and all else is at 0 K. With the Fermi level less than 0.63 eV below the conduction-band bottom its energy is below zero, so it would form until it had pushed the Fermi level back.", "By this method, the last hole at a charge of +1 is bound hardly more deeply, if at all, than one that traps itself in the perfect crystal, which gains 0.57 eV with its self-interaction avoided. So it may belong or pass to the host, and that charge may not be stable. The charge 0 is stable by only 0.12 eV, which is within this method's error, so it may not be stable at all. This Zn has no valence electron left to give once the defect's charge is −1, so at +1 the further holes are on the host's atoms. Only the nearest neighbours are listed, so longer bonds may be left out. HSE06 often makes so wide a gap too narrow, by a few tenths of an eV or, in the widest, by over 2 eV, so levels may lie further from one edge or both than is given, and one just inside the true gap may be missed. The edges' error also passes into the formation energies of charged states, and of those with a shallow or localised carrier."]}, "run_times": {"this_property": ["Our DFT code, r²SCAN single point, 2 runs (8 atoms): 6 s (50 k-points) and 9 s (196 k-points) on 4 vCPUs (Intel Xeon).", "Our DFT code, r²SCAN single point with band energies, 4 runs (8 atoms): from 6 s (50 k-points, bands at 18 k-points) to 8 s (50 k-points, bands at 41 k-points) on 4 vCPUs (Intel Xeon), summing to 27 s.", "Our DFT code, HSE06 single point with band energies (8 atoms, 25 k-points, bands at 5 k-points): 52 s on 16 vCPUs (Intel Xeon).", "Our DFT code, r²SCAN DFPT Γ-point phonons, permittivity and Born charges with their ground state (8 atoms, 50 k-points, further k-points of its own for the field's response): 34 s on 16 vCPUs (Intel Xeon).", "pydefect, finite-size charge corrections, 12 runs: 2 to 4 s each on 4 vCPUs, summing to 31 s.", "Its runs, timed or not, include those on the perfect crystal, and any on an element, but not those behind its hull of competing phases."]}}